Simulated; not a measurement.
{"formula": "K4IrO4", "space_group": "C2/m", "property": "electric field gradients and quadrupole couplings", "method": {"name": "r²SCAN", "program": "dft", "known_error": "These runs use the DFT code's usual PAW data, as the ground state did."}, "notes": ["The gradients are for atoms at rest. Vzz is the tensor's principal value of largest size. A coupling is the size of eQVzz/h, for the isotope's tabulated quadrupole moment Q (Stone, IAEA, INDC(NDS)-0833, 2021). A site's number counts its element's sites in the structure's order.", "Spin–orbit coupling is left out, which can move the gradients at and beside Ir. In our tests it moved some heavy elements' by next to nothing, and Bi's in Bi₂Se₃ by over half.", "The gradients are those of the magnetic state, whose order, uneven filling of the orbitals or slight distortion can give a site a gradient or an asymmetry that the structure's symmetry forbids. Where it makes a site's atoms differ, the largest is given. An NQR line leaves out the hyperfine field of that order, which would split it.", "The gradient at Ir depends on how its open d shell is filled, which spin–orbit coupling, left out here, can change. In our tests on four salts of Fe with nearly degenerate d orbitals, the splittings were mostly 1.6 to 3 times too large.", "The remaining notes are on the crystal's structure and ground state.", "With spin–orbit coupling a gap in r²SCAN is usually too narrow, so it needn't be nearer the real one than the gap without.", "The magnetic orders were compared without spin–orbit coupling, which is strong on Ir, and can change which is lowest.", "r²SCAN can choose the wrong magnetic order, or give one to a crystal that really has none."], "caution": "The crystal's structure or ground state is in some doubt; see the notes after the results.", "structure": {"cell": {"a": 9.13, "b": 6.313, "c": 6.134, "beta": 105.58}, "sites": [["K", "4i", 0.192, 0, 0.586], ["K", "4i", 0.3783, 0, 0.1382], ["Ir", "2a", 0, 0, 0], ["O", "8j", 0.1102, 0.2137, 0.1993]], "relaxed_in": "r²SCAN", "starting_structure": "a calculated one from the Materials Project"}, "values": {"sites": {"K1": {"Vzz_1e21_V_per_m2": 3.68, "asymmetry": 0.77, "isotope": "39K", "quadrupole_coupling_size_MHz": 5.37, "highest_NQR_line_MHz": 2.94}, "K2": {"Vzz_1e21_V_per_m2": 3.58, "asymmetry": 0.27, "isotope": "39K", "quadrupole_coupling_size_MHz": 5.22, "highest_NQR_line_MHz": 2.64}, "Ir": {"Vzz_1e21_V_per_m2": 55.1, "asymmetry": 0.01, "Vzz_axis": "at 90° to its shortest bond (to O)", "isotope": "191Ir", "quadrupole_coupling_size_MHz": 1088, "highest_NQR_line_MHz": 544}, "O": {"Vzz_1e21_V_per_m2": -7.35, "asymmetry": 0.05, "isotope": "17O", "quadrupole_coupling_size_MHz": 4.55, "highest_NQR_line_MHz": 1.36}}}, "ground_state": {"method": "r²SCAN", "program": "dft", "energy_above_hull_meV_per_atom": 0, "magnetic_order": "antiferromagnetic"}, "notes_on_the_results": {"notes": ["By Löwdin's projections in the DFT code, Ir's d orbitals hold 7.01 electrons, and dxy + dx²−y² − (dxz + dyz)/2 − dz² is −0.76, with z along the axis of Vzz. These counts move charge from anions to cations, so they compare only between sites with like neighbours, and to about 0.03 electron. A positive imbalance makes Vzz more positive, but uneven p orbitals, which aren't counted, often outweigh it.", "The gradient at Ir is less sure than the known error says.", "The remaining notes are on the crystal's structure and ground state.", "Without a U, the gap in r²SCAN of a compound with moments on an open d shell can be several times too narrow."]}, "run_times": {"this_property": ["r²SCAN single point with electric field gradients (18 atoms, 120 k-points, spin-polarised): 38 s on 16 vCPUs (Intel Xeon).", "r²SCAN single point (18 atoms, 120 k-points, spin-polarised): 40 s on 16 vCPUs (AMD EPYC).", "Together these used 21 vCPU-minutes."]}}